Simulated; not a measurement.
{"formula": "GaN", "space_group": "F-43m", "property": "phonon spectrum", "method": {"name": "harmonic phonons by finite displacements in r²SCAN", "program": "The DFT code for the forces and phonopy 4.13 for the interpolation, with our own scripts for the force constants and sums", "known_error": "In our tests of r²SCAN on insulators without moments, the highest optical frequency at Γ, without any longitudinal shift, was typically 1.3% from the measured one (91 crystals) and the entropy at 298 K 1.2% (62), with nine in ten within about 6 and 4%, but one soft polar mode was 30% too low."}, "notes": ["The force constants are from frozen waves at 19 distinct wavevectors, on a superlattice that is at least 17 Å across.", "The LO–TO splitting is from Born charges and ε∞ found by perturbation theory with r²SCAN.", "The optical frequencies at Γ are without the shift of the longitudinal modes.", "The sums over the modes are given whether or not the crystal survives to each temperature, and leave out anharmonicity and thermal expansion.", "An instability between the calculated wavevectors could be missed, as could a weak one to a uniform strain.", "The Debye temperature is that of a Debye spectrum with the same mean frequency, and can lie far from the usual one, which rests on the sound waves.", "The dispersion's lines are in the reciprocal axes of the conventional cell, and run from Γ up to the wave that doubles the primitive cell. A point with * is interpolated, which is least sure for the lowest branches, and can make a real mode imaginary. At ζ = 0 the longitudinal modes have their shift for that direction.", "The remaining notes are on the crystal's structure and ground state.", "The gap in r²SCAN is typically 20 to 30% too narrow, by our tests."], "values": {"has_imaginary_modes": false, "highest_frequency_cm-1": 735, "optical_frequencies_at_gamma_cm-1": [546, 546, 546], "highest_longitudinal_frequency_at_gamma_cm-1": 734, "frequencies_at_zone_boundary_cm-1": {"L": [140, 140, 342, 570, 570, 697], "X": [195, 195, 347, 611, 611, 688]}, "dispersion_cm-1": {"(ζ, 0, 0)": {"ζ = 0": [0, 0, 0, 546, 546, 734], "ζ = 1/4": [89, 89, 124, 559, 559, 731], "ζ = 1/2": [151, 151, 235, 584, 584, 717], "ζ = 3/4": [184, 184, 316, 604, 604, 698], "ζ = 1": [195, 195, 347, 611, 611, 688]}, "(ζ, ζ, 0)": {"ζ = 0": [0, 0, 0, 546, 546, 734], "ζ = 1/4": [83, 125, 187, 553, 573, 723], "ζ = 1/2": [150, 216, 284, 573, 627, 695], "ζ = 3/4": [185, 241, 315, 599, 642, 682], "ζ = 1": [195, 195, 347, 611, 611, 688]}, "(ζ, ζ, ζ)": {"ζ = 0": [0, 0, 0, 546, 546, 734], "ζ = 1/8*": [61, 61, 130, 552, 552, 733], "ζ = 1/4": [106, 106, 240, 560, 560, 718], "ζ = 3/8*": [132, 132, 314, 569, 569, 702], "ζ = 1/2": [140, 140, 342, 570, 570, 697]}}, "density_of_states": {"bin_width_cm-1": 40, "percent_of_modes": [0, 1, 2, 8, 14, 9, 3, 10, 2, 0, 0, 0, 0, 2, 16, 14, 1, 15, 1]}, "mean_frequency_cm-1": 422, "mean_frequency_by_element_cm-1": {"Ga": 243, "N": 601}, "debye_temperature_of_the_mean_frequency_K": 809, "widest_gap_cm-1": 199, "branch_groups": [{"branches": 3, "range_cm-1": [0, 347], "kinetic_energy_percent": {"Ga": 93}}, {"branches": 2, "range_cm-1": [546, 646], "kinetic_energy_percent": {"N": 92}}, {"branches": 1, "range_cm-1": [678, 735], "kinetic_energy_percent": {"N": 95}}], "zero_point_energy_meV_per_atom": 78.5, "vibrational_free_energy_meV_per_atom": {"50 K": 78, "100 K": 77, "200 K": 71, "298 K": 57, "600 K": -16, "1000 K": -168}, "vibrational_entropy_J_per_K_mol_atoms": {"50 K": 0.6, "100 K": 3.3, "200 K": 9.9, "298 K": 16.0, "600 K": 30.2, "1000 K": 42.1}, "isochoric_heat_capacity_J_per_K_mol_atoms": {"50 K": 1.8, "100 K": 6.4, "200 K": 13.0, "298 K": 17.4, "600 K": 22.5, "1000 K": 24.0}, "isochoric_specific_heat_at_298_K_J_per_g_K": 0.417, "mean_on_site_force_constant_N_per_m": {"Ga": 303, "N": 311}, "rms_displacement_along_one_axis_at_298_K_Å": {"Ga": 0.058, "N": 0.062}, "rms_displacement_along_one_axis_at_0_K_Å": {"Ga": 0.035, "N": 0.048}}, "measured": ["Measured on GaN (wurtzite, P63mc): Debye temperature 600 K.", "Measured on GaN (P63mc): heat capacity 36 J/(mol K).", "Measured on GaN (P63mc): heat capacity 35.4 J/(mol K) (single crystal, 298 K, DSC).", "Measured on GaN (wurtzite, P63mc): heat capacity 35.3 J/(mol K) (300 K).", "Measured: highest zone-centre phonon 552 cm⁻¹.", "Measured on GaN (P63mc): standard entropy 36.4 J/(mol K) (give or take 1.5, at 298 K, by low-temperature heat-capacity calorimetry).", "Measured: zone-centre LO phonon 741 cm⁻¹ (zincblende, 300 K, Raman scattering).", "Measured: zone-centre LO phonon 742 cm⁻¹ (zincblende)."], "structure": {"cell": {"a": 4.498}, "sites": [["Ga", "4a", 0, 0, 0], ["N", "4c", 0.25, 0.25, 0.25]], "relaxed_in": "r²SCAN", "starting_structure": "a calculated one from the Open Quantum Materials Database"}, "ground_state": {"method": "r²SCAN", "program": "dft", "energy_above_hull_meV_per_atom": 7, "magnetic_order": "none"}, "notes_on_the_results": {"notes": ["The zone's boundary is listed only where a wave doubles the cell. The softest mode there has 89% of its kinetic energy on Ga and 11% on N, and moves the atoms mostly across the wavevector. Ga moves furthest.", "The remaining notes are on the crystal's structure and ground state.", "The crystal lies 7 meV per atom above another structure of this formula, one from the Materials Project in space group P6_3mc."]}, "run_times": {"this_property": ["r²SCAN single point, 16 runs: from 6 s (2 atoms, 1,024 k-points) to 53 s (8 atoms, 256 k-points) on 4 vCPUs (Intel Xeon), summing to 8.7 min.", "r²SCAN single point, 28 runs (16 atoms, 128 k-points): 9 to 39 s each on 16 vCPUs (Intel Xeon), summing to 6.9 min.", "r²SCAN DFPT permittivity and Born charges with their ground state (2 atoms, 9×9×9 k-mesh, further k-points of its own for the field's response): 8 s on 4 vCPUs (Intel Xeon Platinum 8488C).", "phonopy, phonon spectrum and thermal properties from given force constants (2 atoms): 2 s on 4 vCPUs (AMD EPYC).", "phonopy, phonon density of states from given force constants (2 atoms): 5 s on 4 vCPUs (AMD EPYC).", "phonopy, phonon dispersion from given force constants (2 atoms): 2 s on 4 vCPUs (AMD EPYC).", "Together these used 2.4 vCPU-hours."]}}